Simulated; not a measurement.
{"formula": "LaAgOS", "space_group": "P4/nmm", "property": "point defect", "of": {"defect": "S on O's site"}, "method": {"name": "HSE06 supercell at one k-point, with the atoms held where r²SCAN left them after a search in PBEsol, and corrected for its size", "program": "VASP 6.6.1, with our DFT code for the band gap and the permittivities, and pydefect 0.10.1 for the correction"}, "notes": ["Charges from +2 to −2 were calculated, in a supercell of 64 atoms whose images lie 11.5 Å apart. There, at one mean-value k-point, away from Γ, VASP relaxed 16 defect structures with PBEsol, and then, with r²SCAN, the best at each charge that the defect held. A relaxation stops, often at its first step in the second functional, once it is predicted to gain under 4 meV more in the first or 8 meV in the second, and that gain is counted. One that runs out of steps may have up to 50 meV left. The size correction (after Kumagai and Oba) uses a static permittivity of 16 to 32 by axis.", "An electron that might trap itself beside it wasn't sought. Only the nearest neighbours are listed, so longer bonds may be left out.", "The remaining notes are on the crystal's structure and ground state.", "r²SCAN puts Cu's and Ag's filled d levels too high, so such a compound's gap is typically 0.6 to 1.1 eV too narrow, and can close."], "caution": "Some of these results are doubtful; see the notes after them.", "structure": {"origin_choice": 2, "cell": {"a": 4.069, "c": 9.1}, "sites": [["Ag", "2a", 0.75, 0.25, 0], ["La", "2c", 0.25, 0.25, 0.3646], ["O", "2b", 0.75, 0.25, 0.5], ["S", "2c", 0.25, 0.25, 0.8081]], "relaxed_in": "r²SCAN", "starting_structure": "a measured one from the Crystallography Open Database"}, "values": {"host_band_gap_eV": 2.38, "stable_charges": [2, 0], "further_charges_may_be_stable": true, "transition_levels": [{"charges": "+2/0", "above_valence_band_eV": 0.4, "below_conduction_band_eV": 1.98}]}, "ground_state": {"method": "r²SCAN", "program": "our DFT code", "energy_above_hull_meV_per_atom": 0, "magnetic_order": "none"}, "notes_on_the_results": {"notes": ["The perfect crystal gains by a distortion that a defect or a carrier set off in another calculation, so it is probably unstable at 0 K, and these numbers are for the undistorted form.", "VASP then ran HSE06 on two of the defect's structures and on the perfect cell, with the atoms held. Those are the states that were stable in r²SCAN or might become so, and the hybrid hasn't tested any other charge. The valence-band top is the perfect cell's highest level, moved by r²SCAN's step from its k-point to the true top, and the gap of 2.4 eV is HSE06's by our DFT code.", "As the Fermi level rises through the gap, the defect's charge goes from +2 to 0. (+2/0) lies 0.40 eV above the valence-band top and 1.98 eV below the conduction-band bottom. It takes more than one electron at once, and there the charge +1 lies at most 0.40 eV higher (which is what a free hole adds to the charge of 0), so the size of any negative U isn't known. No negative state was found to be stable in the gap.", "Counting from the valence-band top, the study from r²SCAN's energies, in the same gap, has (+2/0) at 0.36 eV.", "At a charge of 0, it has 4 La at 2.63 Å and 4 O at 2.95 Å, where O had 4 La at 2.38 Å and 4 O at 2.88 Å. At a charge of +2, it has 3 O at 1.69 to 3.00 Å, where O had 4 La at 2.38 Å and 4 O at 2.88 Å (of which 4 La are now 2.66 to 2.90 Å away and 1 O is now 3.30 Å away), and lies 0.6 Å off the site."], "on_the_method": {"known_error": "This sort of defect wasn't checked systematically, but donors' levels deeper than 0.1 eV were 0.3 eV from measured ones on average, and anion vacancies' 0.5 eV."}}, "run_times": {"this_property": ["Our DFT code, r²SCAN single point (8 atoms, 64 k-points): 6 s on 4 vCPUs (AMD EPYC).", "Our DFT code, HSE06 single point (8 atoms, 64 k-points): 19 s on 16 vCPUs (AMD EPYC).", "Our DFT code, r²SCAN single point with band energies (8 atoms, 128 k-points, bands at 4 k-points): 9 s on 4 vCPUs (AMD EPYC).", "Our DFT code, r²SCAN DFPT Γ-point phonons, permittivity and Born charges with their ground state (8 atoms, 100 k-points, further k-points of its own for the field's response): 22 s on 16 vCPUs (AMD EPYC).", "pydefect, finite-size charge corrections, 20 runs: 2 to 4 s each on 4 vCPUs, summing to 47 s.", "Its runs, timed or not, include those on the perfect crystal, and the semilocal search for the defect's structures."]}}